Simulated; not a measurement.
{"material": "amorphous Sn₄₄In₂₉Zn₁₇W₁₀ oxide", "family": "amorphous oxide semiconductors", "design": {"base": "Sn", "second": "In", "second_percent": 29, "third": "Zn", "third_percent": 17, "fourth": "W", "fourth_percent": 10}, "nominal_atomic_percent": {"In": 10.41, "O": 64.09, "Sn": 15.8, "W": 3.59, "Zn": 6.1}, "method": "One cell of this glass, which learned potentials quenched from the melt and DFT then relaxed. One cell's values scatter about the glass's. Springs kept the hot anions from pairing. So fast a quench leaves more disorder than a real glass has, and the composition may really crystallise or unmix. VASP then calculated the cells in r²SCAN+rVV10 at one k-point, without spin. A cell counts as relaxed if no force is over 0.15 eV/Å. A learned potential proposes how the ions follow a strain or a field, and directions in which it slides are pinned. That can leave one cell's modulus a fifth too high. The moduli are Voigt's averages, an upper bound. Neighbours are counted within 1.32 times the cation's usual distance to its three nearest anions, and their means are over the cations. The mean bond length averages each kind of bond's median. The formation energy is from the elements' crystals and molecules, whose runs had their own cutoff and k-meshes, with no correction. The electrons' responses are plain r²SCAN's. ε∞ is from our DFT code, by perturbation theory on a 3×3×3 mesh, with the cells as VASP had relaxed them. The ions' part of κ is VASP's, with Born charges from a finite field at one k-point. The spectrum is VASP's, of independent electrons on a 3×3×3 mesh, with the empty bands raised by HSE06's shift. Tauc's line is fitted where α is 30,000 to 200,000 per cm, and no gap is given where it ends well below the cells' lowest transitions. The index is at 633 nm, from our DFT code's ε∞, with that spectrum's dispersion.", "check_against_measurements": {"summary": "Against measurements on dense films and bulk glasses of oxides and oxynitrides, this method's mean error, and its root-mean-square error in a change, were: density 1% low and 5% (45 cases); Young's modulus 18% low and 21% (29 cases); index 1% high and 3% (34 cases); dielectric constant κ 3% low and 37% (76 cases); Tauc gap 13% low and 23% (31 cases, and 1 with no value). Over amorphous materials of all sorts, they were 1% high and 2% for 50 bond lengths, and 1% high and 13% for 53 coordination numbers. No formation energy or thermal conductivity was compared. Those cases had ε∞ from VASP's finite field at one k-point, so the index and κ with our DFT code's ε∞ haven't been compared with measurements.", "properties": {"density": {"bar": "met", "least_change_taken_as_resolved": "12%"}, "Young's modulus": {"bar": "missed, with an error in a change of 21% (23% among films), against a bar of 11% and 64% for predicting no change", "least_change_taken_as_resolved": "26%"}, "refractive index": {"bar": "missed, with an error in a change of 4.1% among films, against a bar of 3.5% and 19% for predicting no change", "least_change_taken_as_resolved": "7%"}, "dielectric constant κ": {"bar": "missed, with an error in a change of 37% (45% among films), against a bar of 15% and 90% for predicting no change", "least_change_taken_as_resolved": "57%"}, "mean bond length": {"bar": "missed, with an error in a change of 2.7% among films, against a bar of 2% and 22% for predicting no change", "least_change_taken_as_resolved": "4%"}, "mean coordination number": {"bar": "missed, with an error in a change of 13% (15% among films), against a bar of 10% and 69% for predicting no change", "least_change_taken_as_resolved": "17%"}}}, "atoms_in_the_cell": {"In": 10, "O": 63, "Sn": 15, "W": 4, "Zn": 6}, "density_g_per_cm3": 6.752, "youngs_modulus_gpa": 114.229, "mean_coordination": 5.6, "mean_bond_length_angstrom": 2.068, "formation_energy_ev_per_atom": -1.818, "static_dielectric_constant": 17.865, "refractive_index": 2.152, "tauc_gap_ev": 2.842, "bulk_modulus_gpa": 109.521, "shear_modulus_gpa": 43.067, "electronic_dielectric_constant": 4.4, "hse06_gap_between_levels_at_gamma_ev": 2.454, "failures": [], "structure_from_the_learned_potential": {"cubic_cell_side_angstrom": 10.764, "positions_angstrom": {"In": [[4.736, 8.15, 9.744], [1.757, 2.627, 7.471], [10.639, 1.014, 9.924], [2.458, 3.42, 3.95], [8.092, 5.267, 2.849], [6.597, 10.242, 7.755], [2.939, 2.555, 0.502], [7.359, 0.185, 3.1], [0.183, 5.215, 1.113], [2.786, 6.641, 2.242]], "O": [[7.292, 0.958, 1.203], [7.057, 6.41, 4.378], [5.773, 4.103, 4.353], [2.557, 8.271, 6.221], [10.588, 8.48, 7.06], [1.531, 7.098, 3.98], [3.92, 2.364, 5.093], [2.858, 10.686, 4.647], [6.357, 1.413, 4.474], [3.785, 6.733, 8.267], [1.225, 6.902, 8.949], [4.452, 9.613, 8.319], [0.91, 2.014, 3.509], [2.42, 4.553, 7.842], [4.682, 5.722, 2.603], [2.988, 8.734, 2.576], [1.325, 4.894, 2.914], [6.294, 1.161, 8.882], [0.868, 10.112, 8.689], [9.832, 6.481, 2.593], [9.301, 1.023, 3.52], [6.293, 8.217, 6.925], [10.494, 2.309, 8.074], [0.083, 10.123, 0.552], [9.628, 7.502, 4.853], [7.555, 3.225, 2.869], [8.534, 9.021, 1.423], [1.85, 1.748, 9.632], [3.763, 3.08, 2.309], [5.299, 9.231, 0.731], [0.306, 9.605, 3.409], [4.199, 0.85, 10.636], [10.212, 1.937, 0.985], [2.729, 9.29, 10.391], [5.255, 10.478, 5.995], [1.14, 7.092, 0.917], [8.578, 2.459, 9.726], [7.09, 6.491, 1.396], [6.431, 3.58, 0.517], [9.747, 4.799, 8.606], [4.887, 0.206, 2.95], [1.711, 4.323, 0.054], [3.283, 5.261, 5.055], [9.067, 4.529, 0.98], [5.489, 5.684, 6.429], [2.203, 0.751, 1.628], [8.378, 6.615, 7.148], [9.622, 7.597, 9.806], [1.04, 3.337, 5.648], [7.138, 3.978, 8.136], [6.969, 9.193, 9.584], [0.557, 5.96, 6.388], [7.779, 9.136, 3.984], [9.54, 4.293, 4.296], [10.725, 0.542, 6.051], [3.827, 6.574, 0.248], [8.648, 2.717, 6.291], [4.318, 4.11, 10.076], [6.322, 6.569, 9.753], [9.176, 0.023, 8.727], [4.619, 7.602, 4.659], [8.395, 9.808, 6.553], [3.089, 1.113, 7.316]], "Sn": [[0.284, 0.582, 2.27], [7.79, 7.91, 5.651], [2.049, 8.931, 4.348], [5.522, 5.41, 0.629], [3.692, 10.191, 1.398], [8.286, 2.697, 1.024], [7.805, 7.838, 10.758], [10.189, 6.696, 7.97], [0.806, 8.523, 10.299], [0.069, 5.81, 4.406], [2.55, 6.256, 6.683], [10.223, 2.333, 4.868], [3.016, 0.112, 8.995], [9.457, 8.418, 3.044], [2.794, 5.467, 9.584]], "W": [[4.513, 0.738, 4.723], [8.869, 3.314, 8.173], [10.084, 10.179, 7.293], [5.163, 5.869, 4.695]], "Zn": [[5.601, 3.049, 2.652], [6.249, 0.092, 10.577], [7.189, 3.065, 5.065], [6.64, 6.036, 7.912], [4.449, 8.662, 6.481], [5.803, 2.913, 9.403]]}}, "structure_relaxed_by_dft": {"cubic_cell_side_angstrom": 10.759, "positions_angstrom": {"In": [[4.712, 8.14, 9.748], [1.764, 2.616, 7.446], [10.616, 1.034, 9.911], [2.461, 3.416, 3.936], [8.082, 5.274, 2.855], [6.613, 10.229, 7.76], [2.944, 2.55, 0.493], [7.329, 0.158, 3.087], [0.173, 5.232, 1.096], [2.779, 6.641, 2.252]], "O": [[7.26, 0.978, 1.207], [7.054, 6.411, 4.391], [5.774, 4.116, 4.338], [2.559, 8.262, 6.23], [10.585, 8.464, 7.053], [1.529, 7.101, 3.992], [3.913, 2.374, 5.111], [2.854, 10.694, 4.648], [6.342, 1.428, 4.454], [3.778, 6.734, 8.274], [1.218, 6.887, 8.968], [4.46, 9.608, 8.325], [0.907, 2.025, 3.487], [2.439, 4.536, 7.826], [4.688, 5.738, 2.609], [2.982, 8.73, 2.585], [1.325, 4.898, 2.899], [6.295, 1.181, 8.842], [0.878, 10.088, 8.675], [9.823, 6.488, 2.592], [9.289, 0.999, 3.511], [6.296, 8.2, 6.95], [10.487, 2.297, 8.055], [0.065, 10.128, 0.539], [9.629, 7.492, 4.861], [7.569, 3.219, 2.871], [8.533, 9.036, 1.44], [1.849, 1.741, 9.625], [3.769, 3.08, 2.296], [5.303, 9.205, 0.741], [0.316, 9.6, 3.404], [4.207, 0.841, 10.631], [10.199, 1.944, 0.988], [2.726, 9.277, 10.395], [5.281, 10.467, 6.0], [1.129, 7.108, 0.936], [8.569, 2.452, 9.729], [7.079, 6.51, 1.411], [6.425, 3.593, 0.524], [9.754, 4.78, 8.595], [4.888, 0.183, 2.963], [1.701, 4.319, 0.047], [3.284, 5.26, 5.024], [9.052, 4.544, 0.976], [5.457, 5.695, 6.428], [2.203, 0.742, 1.62], [8.385, 6.604, 7.146], [9.609, 7.589, 9.812], [1.028, 3.344, 5.636], [7.134, 3.993, 8.138], [6.988, 9.218, 9.596], [0.57, 5.96, 6.392], [7.764, 9.12, 3.991], [9.535, 4.288, 4.289], [10.747, 0.524, 6.02], [3.812, 6.556, 0.258], [8.64, 2.705, 6.28], [4.313, 4.099, 10.063], [6.31, 6.572, 9.76], [9.171, 0.023, 8.715], [4.618, 7.621, 4.65], [8.407, 9.787, 6.554], [3.082, 1.084, 7.303]], "Sn": [[0.284, 0.582, 2.261], [7.794, 7.91, 5.663], [2.05, 8.933, 4.363], [5.52, 5.415, 0.633], [3.703, 10.18, 1.41], [8.283, 2.704, 1.024], [7.793, 7.855, 0.011], [10.189, 6.677, 7.975], [0.797, 8.521, 10.301], [0.072, 5.803, 4.41], [2.565, 6.24, 6.668], [10.214, 2.322, 4.852], [3.011, 0.1, 8.994], [9.456, 8.42, 3.061], [2.792, 5.452, 9.573]], "W": [[4.518, 0.745, 4.746], [8.855, 3.299, 8.161], [10.108, 10.172, 7.29], [5.162, 5.879, 4.677]], "Zn": [[5.609, 3.033, 2.649], [6.241, 0.119, 10.565], [7.199, 3.077, 5.042], [6.627, 6.06, 7.902], [4.453, 8.647, 6.493], [5.8, 2.924, 9.381]]}}, "run_times": ["r²SCAN response to a field in our DFT code, 4 runs (97 to 102 atoms): 30 to 36 s each on one H100."]}